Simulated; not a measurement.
{"formula": "LaY3Mg2", "space_group": "P4/mmm", "property": "electric field gradients and quadrupole couplings", "method": {"name": "r²SCAN", "program": "dft", "known_error": "These runs use the DFT code's usual PAW data, as the ground state did."}, "notes": ["The gradients are for atoms at rest. Vzz is the tensor's principal value of largest size. A coupling is the size of eQVzz/h, for the isotope's tabulated quadrupole moment Q (Stone, IAEA, INDC(NDS)-0833, 2021). A site's number counts its element's sites in the structure's order.", "The gradients are those of the magnetic state, whose order, uneven filling of the orbitals or slight distortion can give a site a gradient or an asymmetry that the structure's symmetry forbids. Where it makes a site's atoms differ, the largest is given. An NQR line leaves out the hyperfine field of that order, which would split it."], "caution": "Some of these results are doubtful; see the notes after them.", "structure": {"cell": {"a": 3.782, "c": 12.744}, "sites": [["La", "1a", 0, 0, 0], ["Y", "1d", 0.5, 0.5, 0.5], ["Y", "2h", 0.5, 0.5, 0.1984], ["Mg", "2g", 0, 0, 0.3498]], "relaxed_in": "r²SCAN", "starting_structure": "a calculated one from the Alexandria database"}, "values": {"sites": {"La": {"Vzz_1e21_V_per_m2": -5.56, "asymmetry": 0.0, "Vzz_axis": "along c", "isotope": "139La", "quadrupole_coupling_size_MHz": 27.7, "highest_NQR_line_MHz": 5.94}, "Y1": {"Vzz_1e21_V_per_m2": 0.76, "asymmetry": 0.0}, "Y2": {"Vzz_1e21_V_per_m2": 1.78, "asymmetry": 0.0}, "Mg": {"Vzz_1e21_V_per_m2": 0.05, "asymmetry": 0.0, "isotope": "25Mg", "quadrupole_coupling_size_MHz": 0.254, "highest_NQR_line_MHz": 0.076}}}, "ground_state": {"method": "r²SCAN", "program": "dft", "energy_above_hull_meV_per_atom": 28, "magnetic_order": "ferromagnetic", "kind_of_order_is_decided_in_this_method": false}, "notes_on_the_results": {"notes": ["At Y1, Y2 and Mg, a coarser mesh of k-points may change the gradient by up to a quarter, or by 0.04 × 10²¹ V/m² where it is small.", "The remaining notes are on the crystal's structure and ground state.", "The magnetic order is undecided, since the lowest states are too close to rank with confidence. DFT often gives a metal weak moments that the real one lacks, so this one's may not be real."]}, "run_times": {"this_property": ["r²SCAN single point with electric field gradients (6 atoms, 2,250 k-points, spin-polarised): 2.2 min on 4 vCPUs (Intel Xeon).", "r²SCAN single point with electric field gradients on a coarser k-mesh as a check (6 atoms, 1,014 k-points, spin-polarised): 2.9 min on 4 vCPUs (Intel Xeon).", "Together these used 20 vCPU-minutes."]}}